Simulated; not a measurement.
{"series": "Lone atoms going under Rh(100)", "what_changes": "the guest", "about": "These values are gathered from the members' own records, and the series may have further members that aren't given here. A pair of members is compared in the methods that have both. The methods disagree on it if two put it in opposite orders, each by more than any stated margin, and it's otherwise too close to tell if one is within that margin. Signs are counted likewise. A percentage is null where the mean size is within the margin. Agreement between methods doesn't show that they're right.", "quantities": [{"quantity": "the shallow state's energy over that on the face, in eV", "methods_and_checks": ["Plane-wave PAW DFT in VASP 6.6.1, with its usual datasets at 450 eV. rev-vdW-DF2 made the structures, from the proposals of the learned potential PET-MAD. RPBE, BEEF-vdW and r²SCAN+rVV10 are single points on those, with all lengths scaled to each one's own lattice. The face is an ideal one, in a small cell with no other defect, and energies are electronic unless they say otherwise. The shallow zone is the first 2 to 3 Å under the face, and the deep one the next as many. The values are for one atom going under, while any others stay on the face. Our check against measurements, mostly quoted ones, had only lone atoms in pure metals, with no halogen and only two on a lattice site. It added the interstitials' zero-point energies. For the deepest H's energy against the enthalpy of solution in the bulk, in 14 cases (H), rev-vdW-DF2 was off by a mean 0.11 eV (24% of their mean size), and by 21% in the changes between them, which met our mark. The first figure is 42% in RPBE, 52% in BEEF-vdW and 23% in r²SCAN+rVV10. For the face's state against the deepest, beside the enthalpy of segregation, in 15 cases (C, S, Si and H), rev-vdW-DF2 was off by a mean 0.29 eV (23% of their mean size), and by 56% in the changes between them, which missed our mark. The first figure is 25% in RPBE, 25% in BEEF-vdW and 30% in r²SCAN+rVV10. Those on a lattice site were off by 0.70 eV (50%) and 0.75 eV (79%), against measurements that we had marked beforehand as weak. For the barriers against measured ones, most of which are of diffusion in the bulk and were set beside the inner hop's, in 15 cases (C, H, N and O), rev-vdW-DF2 was off by a mean 0.24 eV (18% of their mean size), and by 34% in the changes between them, which missed our mark. The first figure is 17% in RPBE, 19% in BEEF-vdW and 19% in r²SCAN+rVV10."], "members": [{"member": "H", "rev-vdW-DF2": 0.9, "RPBE": 0.8, "BEEF-vdW": 0.79, "r²SCAN+rVV10": 0.95}, {"member": "B", "rev-vdW-DF2": 1.09, "RPBE": 0.95, "BEEF-vdW": 0.82, "r²SCAN+rVV10": 1.22}, {"member": "C", "rev-vdW-DF2": 1.38, "RPBE": 1.29, "BEEF-vdW": 1.17, "r²SCAN+rVV10": 1.5}, {"member": "N", "rev-vdW-DF2": 1.58, "RPBE": 1.5, "BEEF-vdW": 1.37, "r²SCAN+rVV10": 1.61}, {"member": "O", "rev-vdW-DF2": 2.39, "RPBE": 2.34, "BEEF-vdW": 2.2, "r²SCAN+rVV10": 2.44}], "agreement": {"margin": 0.05, "all methods": {"on_each_member's_sign": {"agree": 5, "disagree": 0}, "on_each_pair's_order": {"agree": 9, "disagree": 0, "too_close_to_tell": 1}}, "RPBE against rev-vdW-DF2": {"on_each_member's_sign": {"agree": 5, "disagree": 0}, "on_each_pair's_order": {"agree": 10, "disagree": 0}, "mean_difference": -0.092, "mean_absolute_difference_as_percent_of_the_mean_size": 6.3, "mean_absolute_difference_in_changes_between_members_as_percent_of_their_mean_size": 5.8}, "BEEF-vdW against rev-vdW-DF2": {"on_each_member's_sign": {"agree": 5, "disagree": 0}, "on_each_pair's_order": {"agree": 9, "disagree": 0, "too_close_to_tell": 1}, "mean_difference": -0.198, "mean_absolute_difference_as_percent_of_the_mean_size": 13.5, "mean_absolute_difference_in_changes_between_members_as_percent_of_their_mean_size": 9.8}, "r²SCAN+rVV10 against rev-vdW-DF2": {"on_each_member's_sign": {"agree": 5, "disagree": 0}, "on_each_pair's_order": {"agree": 10, "disagree": 0}, "mean_difference": 0.076, "mean_absolute_difference_as_percent_of_the_mean_size": 5.2, "mean_absolute_difference_in_changes_between_members_as_percent_of_their_mean_size": 7.8}}}, {"quantity": "the deep state's energy over that on the face, in eV", "methods_and_checks": ["Plane-wave PAW DFT in VASP 6.6.1, with its usual datasets at 450 eV. rev-vdW-DF2 made the structures, from the proposals of the learned potential PET-MAD. RPBE, BEEF-vdW and r²SCAN+rVV10 are single points on those, with all lengths scaled to each one's own lattice. The face is an ideal one, in a small cell with no other defect, and energies are electronic unless they say otherwise. The shallow zone is the first 2 to 3 Å under the face, and the deep one the next as many. The values are for one atom going under, while any others stay on the face. Our check against measurements, mostly quoted ones, had only lone atoms in pure metals, with no halogen and only two on a lattice site. It added the interstitials' zero-point energies. For the deepest H's energy against the enthalpy of solution in the bulk, in 14 cases (H), rev-vdW-DF2 was off by a mean 0.11 eV (24% of their mean size), and by 21% in the changes between them, which met our mark. The first figure is 42% in RPBE, 52% in BEEF-vdW and 23% in r²SCAN+rVV10. For the face's state against the deepest, beside the enthalpy of segregation, in 15 cases (C, S, Si and H), rev-vdW-DF2 was off by a mean 0.29 eV (23% of their mean size), and by 56% in the changes between them, which missed our mark. The first figure is 25% in RPBE, 25% in BEEF-vdW and 30% in r²SCAN+rVV10. Those on a lattice site were off by 0.70 eV (50%) and 0.75 eV (79%), against measurements that we had marked beforehand as weak. For the barriers against measured ones, most of which are of diffusion in the bulk and were set beside the inner hop's, in 15 cases (C, H, N and O), rev-vdW-DF2 was off by a mean 0.24 eV (18% of their mean size), and by 34% in the changes between them, which missed our mark. The first figure is 17% in RPBE, 19% in BEEF-vdW and 19% in r²SCAN+rVV10."], "members": [{"member": "H", "rev-vdW-DF2": 0.82, "RPBE": 0.73, "BEEF-vdW": 0.75, "r²SCAN+rVV10": 0.88}, {"member": "B", "rev-vdW-DF2": 1.07, "RPBE": 0.93, "BEEF-vdW": 0.87, "r²SCAN+rVV10": 1.21}, {"member": "C", "rev-vdW-DF2": 1.38, "RPBE": 1.3, "BEEF-vdW": 1.24, "r²SCAN+rVV10": 1.53}, {"member": "N", "rev-vdW-DF2": 2.14, "RPBE": 2.09, "BEEF-vdW": 2.0, "r²SCAN+rVV10": 2.27}, {"member": "O", "rev-vdW-DF2": 3.28, "RPBE": 3.17, "BEEF-vdW": 3.07, "r²SCAN+rVV10": 3.32}, {"member": "F", "rev-vdW-DF2": 5.38, "RPBE": 5.28, "BEEF-vdW": 5.13, "r²SCAN+rVV10": 5.37}, {"member": "P", "note": "The deep state has one of the film's atoms 1.3 Å off its site, so its energy includes that rearrangement.", "rev-vdW-DF2": 3.13, "RPBE": 2.75, "BEEF-vdW": 2.74, "r²SCAN+rVV10": 3.15}, {"member": "S", "rev-vdW-DF2": 4.58, "RPBE": 4.24, "BEEF-vdW": 4.22, "r²SCAN+rVV10": 4.67}], "agreement": {"margin": 0.05, "all methods": {"on_each_member's_sign": {"agree": 8, "disagree": 0}, "on_each_pair's_order": {"agree": 28, "disagree": 0}}, "RPBE against rev-vdW-DF2": {"on_each_member's_sign": {"agree": 8, "disagree": 0}, "on_each_pair's_order": {"agree": 28, "disagree": 0}, "mean_difference": -0.161, "mean_absolute_difference_as_percent_of_the_mean_size": 5.9, "mean_absolute_difference_in_changes_between_members_as_percent_of_their_mean_size": 6.7}, "BEEF-vdW against rev-vdW-DF2": {"on_each_member's_sign": {"agree": 8, "disagree": 0}, "on_each_pair's_order": {"agree": 28, "disagree": 0}, "mean_difference": -0.22, "mean_absolute_difference_as_percent_of_the_mean_size": 8.1, "mean_absolute_difference_in_changes_between_members_as_percent_of_their_mean_size": 6.6}, "r²SCAN+rVV10 against rev-vdW-DF2": {"on_each_member's_sign": {"agree": 8, "disagree": 0}, "on_each_pair's_order": {"agree": 28, "disagree": 0}, "mean_difference": 0.0775, "mean_absolute_difference_as_percent_of_the_mean_size": 2.9, "mean_absolute_difference_in_changes_between_members_as_percent_of_their_mean_size": 3.6}}}, {"quantity": "the barrier from the face to the shallow state, in eV", "methods_and_checks": ["Plane-wave PAW DFT in VASP 6.6.1, with its usual datasets at 450 eV. rev-vdW-DF2 made the structures, from the proposals of the learned potential PET-MAD. RPBE, BEEF-vdW and r²SCAN+rVV10 are single points on those, with all lengths scaled to each one's own lattice. The face is an ideal one, in a small cell with no other defect, and energies are electronic unless they say otherwise. The shallow zone is the first 2 to 3 Å under the face, and the deep one the next as many. The values are for one atom going under, while any others stay on the face. Our check against measurements, mostly quoted ones, had only lone atoms in pure metals, with no halogen and only two on a lattice site. It added the interstitials' zero-point energies. For the deepest H's energy against the enthalpy of solution in the bulk, in 14 cases (H), rev-vdW-DF2 was off by a mean 0.11 eV (24% of their mean size), and by 21% in the changes between them, which met our mark. The first figure is 42% in RPBE, 52% in BEEF-vdW and 23% in r²SCAN+rVV10. For the face's state against the deepest, beside the enthalpy of segregation, in 15 cases (C, S, Si and H), rev-vdW-DF2 was off by a mean 0.29 eV (23% of their mean size), and by 56% in the changes between them, which missed our mark. The first figure is 25% in RPBE, 25% in BEEF-vdW and 30% in r²SCAN+rVV10. Those on a lattice site were off by 0.70 eV (50%) and 0.75 eV (79%), against measurements that we had marked beforehand as weak. For the barriers against measured ones, most of which are of diffusion in the bulk and were set beside the inner hop's, in 15 cases (C, H, N and O), rev-vdW-DF2 was off by a mean 0.24 eV (18% of their mean size), and by 34% in the changes between them, which missed our mark. The first figure is 17% in RPBE, 19% in BEEF-vdW and 19% in r²SCAN+rVV10."], "members": [{"member": "H", "rev-vdW-DF2": 1.19, "RPBE": 1.07, "BEEF-vdW": 1.06, "r²SCAN+rVV10": 1.24}, {"member": "B", "rev-vdW-DF2": 1.32, "RPBE": 1.22, "BEEF-vdW": 1.17, "r²SCAN+rVV10": 1.41}, {"member": "C", "rev-vdW-DF2": 1.91, "RPBE": 1.82, "BEEF-vdW": 1.7, "r²SCAN+rVV10": 1.98}, {"member": "N", "rev-vdW-DF2": 1.68, "RPBE": 1.57, "BEEF-vdW": 1.49, "r²SCAN+rVV10": 1.7}], "agreement": {"margin": 0.05, "all methods": {"on_each_member's_sign": {"agree": 4, "disagree": 0}, "on_each_pair's_order": {"agree": 6, "disagree": 0}}, "RPBE against rev-vdW-DF2": {"on_each_member's_sign": {"agree": 4, "disagree": 0}, "on_each_pair's_order": {"agree": 6, "disagree": 0}, "mean_difference": -0.105, "mean_absolute_difference_as_percent_of_the_mean_size": 6.9, "mean_absolute_difference_in_changes_between_members_as_percent_of_their_mean_size": 4.0}, "BEEF-vdW against rev-vdW-DF2": {"on_each_member's_sign": {"agree": 4, "disagree": 0}, "on_each_pair's_order": {"agree": 6, "disagree": 0}, "mean_difference": -0.17, "mean_absolute_difference_as_percent_of_the_mean_size": 11.1, "mean_absolute_difference_in_changes_between_members_as_percent_of_their_mean_size": 11.1}, "r²SCAN+rVV10 against rev-vdW-DF2": {"on_each_member's_sign": {"agree": 4, "disagree": 0}, "on_each_pair's_order": {"agree": 6, "disagree": 0}, "mean_difference": 0.0575, "mean_absolute_difference_as_percent_of_the_mean_size": 3.8, "mean_absolute_difference_in_changes_between_members_as_percent_of_their_mean_size": 9.1}}}, {"quantity": "the barrier from the shallow state to the deep state, in eV", "methods_and_checks": ["Plane-wave PAW DFT in VASP 6.6.1, with its usual datasets at 450 eV. rev-vdW-DF2 made the structures, from the proposals of the learned potential PET-MAD. RPBE, BEEF-vdW and r²SCAN+rVV10 are single points on those, with all lengths scaled to each one's own lattice. The face is an ideal one, in a small cell with no other defect, and energies are electronic unless they say otherwise. The shallow zone is the first 2 to 3 Å under the face, and the deep one the next as many. The values are for one atom going under, while any others stay on the face. Our check against measurements, mostly quoted ones, had only lone atoms in pure metals, with no halogen and only two on a lattice site. It added the interstitials' zero-point energies. For the deepest H's energy against the enthalpy of solution in the bulk, in 14 cases (H), rev-vdW-DF2 was off by a mean 0.11 eV (24% of their mean size), and by 21% in the changes between them, which met our mark. The first figure is 42% in RPBE, 52% in BEEF-vdW and 23% in r²SCAN+rVV10. For the face's state against the deepest, beside the enthalpy of segregation, in 15 cases (C, S, Si and H), rev-vdW-DF2 was off by a mean 0.29 eV (23% of their mean size), and by 56% in the changes between them, which missed our mark. The first figure is 25% in RPBE, 25% in BEEF-vdW and 30% in r²SCAN+rVV10. Those on a lattice site were off by 0.70 eV (50%) and 0.75 eV (79%), against measurements that we had marked beforehand as weak. For the barriers against measured ones, most of which are of diffusion in the bulk and were set beside the inner hop's, in 15 cases (C, H, N and O), rev-vdW-DF2 was off by a mean 0.24 eV (18% of their mean size), and by 34% in the changes between them, which missed our mark. The first figure is 17% in RPBE, 19% in BEEF-vdW and 19% in r²SCAN+rVV10."], "members": [{"member": "H", "rev-vdW-DF2": 0.38, "RPBE": 0.36, "BEEF-vdW": 0.36, "r²SCAN+rVV10": 0.38}, {"member": "B", "rev-vdW-DF2": 1.91, "RPBE": 1.79, "BEEF-vdW": 1.87, "r²SCAN+rVV10": 1.91}, {"member": "C", "rev-vdW-DF2": 1.75, "RPBE": 1.63, "BEEF-vdW": 1.63, "r²SCAN+rVV10": 1.78}, {"member": "N", "rev-vdW-DF2": 1.96, "RPBE": 1.85, "BEEF-vdW": 1.83, "r²SCAN+rVV10": 2.06}], "agreement": {"margin": 0.05, "all methods": {"on_each_member's_sign": {"agree": 4, "disagree": 0}, "on_each_pair's_order": {"agree": 5, "disagree": 0, "too_close_to_tell": 1}}, "RPBE against rev-vdW-DF2": {"on_each_member's_sign": {"agree": 4, "disagree": 0}, "on_each_pair's_order": {"agree": 5, "disagree": 0, "too_close_to_tell": 1}, "mean_difference": -0.0925, "mean_absolute_difference_as_percent_of_the_mean_size": 6.2, "mean_absolute_difference_in_changes_between_members_as_percent_of_their_mean_size": 6.3}, "BEEF-vdW against rev-vdW-DF2": {"on_each_member's_sign": {"agree": 4, "disagree": 0}, "on_each_pair's_order": {"agree": 5, "disagree": 0, "too_close_to_tell": 1}, "mean_difference": -0.0775, "mean_absolute_difference_as_percent_of_the_mean_size": 5.2, "mean_absolute_difference_in_changes_between_members_as_percent_of_their_mean_size": 8.4}, "r²SCAN+rVV10 against rev-vdW-DF2": {"on_each_member's_sign": {"agree": 4, "disagree": 0}, "on_each_pair's_order": {"agree": 5, "disagree": 0, "too_close_to_tell": 1}, "mean_difference": 0.0325, "mean_absolute_difference_as_percent_of_the_mean_size": 2.2, "mean_absolute_difference_in_changes_between_members_as_percent_of_their_mean_size": 6.7}}}, {"quantity": "the barrier from the face to the deep state, in eV", "methods_and_checks": ["Plane-wave PAW DFT in VASP 6.6.1, with its usual datasets at 450 eV. rev-vdW-DF2 made the structures, from the proposals of the learned potential PET-MAD. RPBE, BEEF-vdW and r²SCAN+rVV10 are single points on those, with all lengths scaled to each one's own lattice. The face is an ideal one, in a small cell with no other defect, and energies are electronic unless they say otherwise. The shallow zone is the first 2 to 3 Å under the face, and the deep one the next as many. The values are for one atom going under, while any others stay on the face. Our check against measurements, mostly quoted ones, had only lone atoms in pure metals, with no halogen and only two on a lattice site. It added the interstitials' zero-point energies. For the deepest H's energy against the enthalpy of solution in the bulk, in 14 cases (H), rev-vdW-DF2 was off by a mean 0.11 eV (24% of their mean size), and by 21% in the changes between them, which met our mark. The first figure is 42% in RPBE, 52% in BEEF-vdW and 23% in r²SCAN+rVV10. For the face's state against the deepest, beside the enthalpy of segregation, in 15 cases (C, S, Si and H), rev-vdW-DF2 was off by a mean 0.29 eV (23% of their mean size), and by 56% in the changes between them, which missed our mark. The first figure is 25% in RPBE, 25% in BEEF-vdW and 30% in r²SCAN+rVV10. Those on a lattice site were off by 0.70 eV (50%) and 0.75 eV (79%), against measurements that we had marked beforehand as weak. For the barriers against measured ones, most of which are of diffusion in the bulk and were set beside the inner hop's, in 15 cases (C, H, N and O), rev-vdW-DF2 was off by a mean 0.24 eV (18% of their mean size), and by 34% in the changes between them, which missed our mark. The first figure is 17% in RPBE, 19% in BEEF-vdW and 19% in r²SCAN+rVV10."], "members": [{"member": "F", "rev-vdW-DF2": 5.43, "RPBE": 5.29, "BEEF-vdW": 5.16, "r²SCAN+rVV10": 5.4}, {"member": "P", "note": "The deep state has one of the film's atoms 1.3 Å off its site, so its energy includes that rearrangement.", "rev-vdW-DF2": 3.65, "RPBE": 3.08, "BEEF-vdW": 3.18, "r²SCAN+rVV10": 3.63}, {"member": "S", "rev-vdW-DF2": 4.84, "RPBE": 4.56, "BEEF-vdW": 4.45, "r²SCAN+rVV10": 5.04}], "agreement": {"margin": 0.05, "all methods": {"on_each_member's_sign": {"agree": 3, "disagree": 0}, "on_each_pair's_order": {"agree": 3, "disagree": 0}}, "RPBE against rev-vdW-DF2": {"on_each_member's_sign": {"agree": 3, "disagree": 0}, "on_each_pair's_order": {"agree": 3, "disagree": 0}, "mean_difference": -0.33, "mean_absolute_difference_as_percent_of_the_mean_size": 7.1, "mean_absolute_difference_in_changes_between_members_as_percent_of_their_mean_size": 24.2}, "BEEF-vdW against rev-vdW-DF2": {"on_each_member's_sign": {"agree": 3, "disagree": 0}, "on_each_pair's_order": {"agree": 3, "disagree": 0}, "mean_difference": -0.377, "mean_absolute_difference_as_percent_of_the_mean_size": 8.1, "mean_absolute_difference_in_changes_between_members_as_percent_of_their_mean_size": 11.2}, "r²SCAN+rVV10 against rev-vdW-DF2": {"on_each_member's_sign": {"agree": 3, "disagree": 0}, "on_each_pair's_order": {"agree": 3, "disagree": 0}, "mean_difference": 0.05, "mean_absolute_difference_as_percent_of_the_mean_size": 1.8, "mean_absolute_difference_in_changes_between_members_as_percent_of_their_mean_size": 12.9}}}]}